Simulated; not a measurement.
{"formula": "Ti3AlN", "space_group": "Pm-3m", "property": "core-level shift in X-ray photoemission", "of": {"line": "Al 2p", "reference": "aluminium, in space group 225"}, "method": {"name": "r²SCAN without spin–orbit coupling, with a core electron lifted to the Fermi level on one atom in a supercell of 40 atoms, and the valence electrons relaxed (ΔSCF). Our own script subtracts the reference crystal's result", "program": "VASP 6.6.1", "known_error": "In our tests on 43 lines of metals it missed the measured shifts by 0.3 eV on average, and Pd's and Pt's in intermetallics were about 0.6 too high."}, "notes": ["A positive shift is a higher binding energy than the reference's. The initial-state part is from the level's depth in the ground state, and the screening part is positive where the hole is screened less well than in the reference. Satellites, vibrations and surfaces are left out.", "The level's depth is from the crystal's own cell, and the screening part from two runs of the supercell with the same settings, with the hole and without. There the hole's atom is a species of its own, and the others may have softer PAW files.", "The reference was calculated at its measured structure.", "The remaining notes are on the crystal's structure and ground state.", "A real form can lie above another if it is made at high pressure or temperature. DFT can also misrank two forms, as r²SCAN puts rutile above anatase, and hcp Co above bcc."], "values": {"binding_energy_from_the_fermi_level_eV": 72.1, "binding_energy_shift_eV": -0.6, "initial_state_part_eV": -0.84, "screening_part_eV": 0.24, "counted_from": "the Fermi level", "reference_counted_from": "the Fermi level"}, "structure": {"cell": {"a": 4.111}, "sites": [["Ti", "3c", 0, 0.5, 0.5], ["Al", "1a", 0, 0, 0], ["N", "1b", 0.5, 0.5, 0.5]], "relaxed_in": "r²SCAN", "starting_structure": "a calculated one from the Materials Project"}, "ground_state": {"method": "r²SCAN", "program": "our DFT code", "energy_above_hull_meV_per_atom": 55, "magnetic_order": "none"}, "notes_on_the_results": {"notes": ["The remaining notes are on the crystal's structure and ground state.", "The crystal lies 55 meV per atom above another structure of this formula, one built by analogy with a form of Hf₃AlN, in space group Cmcm."]}, "run_times": {"this_property": ["VASP, r²SCAN ground state with its core levels, 2 runs: 12 s (1 atom, 23×23×23 k-mesh) and 31 s (5 atoms, 1,372 k-points) on 16 vCPUs (AMD EPYC).", "VASP, r²SCAN ΔSCF core-level binding energy from a ground state and a core-hole run, 2 runs: 77 s (27 atoms, 4×4×4 k-mesh) and 2.9 min (40 atoms, 54 k-points) on 16 vCPUs (AMD EPYC).", "Together these used 78 vCPU-minutes.", "Its runs, timed or not, include those on its reference."]}}